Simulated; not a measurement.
{"formula": "Mg(NO3)2·2H2O", "space_group": "P2_1/c", "property": "electronic permittivity and Born charges", "method": {"name": "HSE06 perturbation theory, with the ions held, on the structure from r²SCAN+rVV10", "program": "dft", "known_error": "In our tests of HSE06 on 19 crystals without moments, the electronic permittivity was typically 2% from the measured one, and at worst 35% too low, but no tested crystal was molecular or hydrogen-bonded."}, "notes": ["The indices and the reflectance, at normal incidence, hold well below the gap and above the vibrations, and the polarisability is by Clausius and Mossotti's relation. A single permittivity is a mean over directions, and the single index and the reflectance follow from the mean electronic permittivity. The principal indices are listed lowest first, and the birefringence is their spread.", "Tensors have x along a and y in the plane of a and b, and a Born tensor is that of the atom at its site's listed position, with a row for each direction of the field. An element's sites are numbered in the structure's order.", "The structure's stability wasn't tested in HSE06.", "The remaining notes are on the crystal's structure and ground state.", "The gap in r²SCAN+rVV10 is typically 20 to 30% too narrow, by our tests."], "values": {"electronic_permittivity": 2.31, "refractive_index": 1.52, "principal_refractive_indices": [1.433, 1.527, 1.595], "birefringence": 0.162, "reflectance_below_the_gap": 0.043, "electronic_polarisability_Å3_per_formula_unit": 10.3, "electronic_permittivity_tensor": [[2.53, 0, 0.05], [0, 2.05, 0], [0.05, 0, 2.35]], "born_charges_e": [{"site": "Mg", "mean": 2.26, "tensor": [[2.18, 0.18, 0.37], [0.28, 2.2, 0.14], [-0.32, -0.23, 2.41]]}, {"site": "N", "mean": 2.06, "tensor": [[3.06, -0.33, 0.1], [-0.12, 1.03, 1.05], [0.3, 1.09, 2.11]]}, {"site": "H1", "mean": 0.55, "tensor": [[0.6, -0.15, 0.26], [-0.06, 0.43, -0.05], [0.18, -0.03, 0.6]]}, {"site": "H2", "mean": 0.55, "tensor": [[0.54, -0.1, -0.2], [0.03, 0.45, -0.04], [-0.06, 0.12, 0.64]]}, {"site": "O1", "mean": -1.11, "tensor": [[-1.65, -0.22, -0.69], [-0.23, -0.54, -0.36], [-0.59, -0.31, -1.14]]}, {"site": "O2", "mean": -0.98, "tensor": [[-0.97, -0.16, -0.06], [-0.13, -0.95, 0.04], [-0.01, -0.08, -1.04]]}, {"site": "O3", "mean": -1.11, "tensor": [[-0.85, -0.18, 0.05], [-0.17, -0.95, 0.7], [0.11, 0.79, -1.53]]}, {"site": "O4", "mean": -1.08, "tensor": [[-1.82, 0.31, 0.36], [0.25, -0.57, -0.25], [0.22, -0.25, -0.85]]}]}, "structure": {"cell": {"a": 5.682, "b": 5.862, "c": 8.504, "beta": 91.21}, "sites": [["Mg", "2a", 0, 0, 0], ["N", "4e", 0.2508, 0.1543, 0.3025], ["H", "4e", 0.3261, 0.7003, 0.0971], ["H", "4e", 0.3963, 0.7009, 0.4384], ["O", "4e", 0.0605, 0.1144, 0.2311], ["O", "4e", 0.2592, 0.7409, 0.4988], ["O", "4e", 0.2481, 0.2314, 0.9275], ["O", "4e", 0.4413, 0.0825, 0.2537]], "relaxed_in": "r²SCAN+rVV10", "starting_structure": "a calculated one from the Materials Project"}, "ground_state": {"method": "r²SCAN+rVV10", "program": "dft", "energy_above_hull_meV_per_atom": 0, "magnetic_order": "none"}, "notes_on_the_results": {"notes": ["Light that passes straight through the layers has indices of 1.433 and 1.531, which differ by 0.098."]}, "run_times": {"this_property": ["HSE06 single point (30 atoms, 8 k-points): 14 s on 16 vCPUs (AMD EPYC).", "HSE06 DFPT permittivity and Born charges with their ground state (30 atoms, 8 k-points, further k-points of its own for the field's response): 53 s on 16 vCPUs (AMD EPYC).", "Together these used 18 vCPU-minutes."]}}